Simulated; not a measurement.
{"formula": "Y2PSe", "space_group": "I4_1/amd", "property": "plasma frequency and Fermi velocity", "method": {"name": "r²SCAN", "program": "The DFT code and BoltzTraP2 26.3.1", "known_error": "In our tests on 28 metals, its plasma frequencies missed the measured ones by 13% in the median and were mostly too high, most of all in the magnets Fe and FeSn, at 1.7 and 2.6 times the measured."}, "notes": ["BoltzTraP2 interpolated the bands from 105 irreducible k-points. The sums over the Fermi surface are at 300 K, without spin–orbit coupling. The plasma frequency is Drude's, unscreened. All electrons are taken to have one mean free path λ, which isn't calculated. Correlations that make electrons heavier are left out."], "structure": {"origin_choice": 2, "cell": {"a": 5.708, "c": 11.479}, "sites": [["Y", "8e", 0, 0.25, 0.1149], ["P", "4a", 0, 0.75, 0.125], ["Se", "4b", 0, 0.25, 0.375]], "relaxed_in": "r²SCAN", "starting_structure": "a calculated one, made by putting other elements into a structure from the Materials Project or the Crystallography Open Database and relaxing it with the learned potential PET-OMat"}, "values": {"plasma_frequency_eV": 4.52, "rms_fermi_velocity_1e5_m_per_s": 7.56, "resistivity_times_mean_free_path_1e-16_ohm_m2": 19.1, "lowest_plasma_frequency_eV": 3.78, "highest_plasma_frequency_eV": 4.84, "resistivity_times_mean_free_path_along_best_axis_1e-16_ohm_m2": 17.0, "resistivity_times_mean_free_path_along_worst_axis_1e-16_ohm_m2": 25.4}, "ground_state": {"method": "r²SCAN", "program": "dft", "energy_above_hull_meV_per_atom": 18, "magnetic_order": "none"}, "notes_on_the_results": {"notes": ["The plasma frequency is 4.84 eV in the ab plane and 3.78 along c, with a root mean square of 4.52. On their own k-mesh, these sums have 0.32 states per eV and atom at the Fermi level.", "The resistivity times λ is 17.0 × 10⁻¹⁶ Ω m² in the ab plane and 25.4 along c, with a harmonic mean of 19.1.", "The remaining notes are on the crystal's structure and ground state.", "The crystal lies 18 meV per atom above another structure of this formula, one built by analogy with a form of Y₂PS, in space group R-3m."]}, "run_times": {"this_property": ["r²SCAN single point with band energies, 2 runs (8 atoms, 245 k-points): 16 s (bands at 46 k-points) and 22 s (bands at 105 k-points) on 4 vCPUs (Intel Xeon).", "r²SCAN single point with band energies (8 atoms, 245 k-points, bands at 320 k-points): 16 s on 16 vCPUs (Intel Xeon).", "BoltzTraP2, band interpolation and Boltzmann transport, 2 runs (8 atoms, 4 bands): 6 s (105 irreducible k-points) and 7 s (46 irreducible k-points) on 4 vCPUs (Intel Xeon).", "Together these used 7.7 vCPU-minutes."]}}